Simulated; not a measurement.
{"formula": "CrVO3", "space_group": "P1", "property": "orbital make-up of the electronic states", "method": {"name": "r²SCAN+U (U = 1 eV on Cr and 1 eV on V), with Löwdin's projections of the states", "program": "our DFT code", "known_error": "In our tests on eleven compounds of Cr to Ni, VASP's U, which acts on other orbitals than our DFT code's, gave the d states 1 to 9 points more of the valence edge, in one made the lowest empty state another band's, and moved the d states' centre up by up to 0.4 eV and the anion's p down by up to 0.6 in the five where those were compared, while another choice of orbitals often changes a share by 10 to 60% of itself."}, "notes": ["Our DFT code projects the states on free atoms' orbitals, made orthogonal by Löwdin's method, and our own script averages over energy, so counts and shares are approximate.", "A shell's centre is the mean energy of the middle 80% of its filled states, over all its element's atoms, and its marks are the means around their 10% and 90% points. Its count includes its share of the bonds, so a formally empty shell has one too.", "What a shell has below the lowest energy that is counted, as in the 2s bands of N, O and F, is left out, so its count can be short.", "Energies are from the valence-band top, and states are counted down to −12 eV. A shell may have gaps between its marks, so its centre is a mean and needn't be a level. Weight in a distant band can pull a mark far out, and the centre too.", "The U lowers the filled states of the shell that it acts on and raises the empty ones, so these figures depend on its size.", "The shares of the highest filled and the lowest empty state are means over any states that are degenerate with them. Those within 0.3 eV can differ, since a flatter band nearby can outweigh that state.", "The rest of the states lies in shells that aren't named, such as most elements' outer s, or in no orbital, as between the atoms. Most metals' empty p shells aren't projected on, so their neighbours' counts and shares take in part of that weight.", "The remaining notes are on the crystal's structure and ground state.", "In our tests on oxides, the gap in r²SCAN with a U missed measured ones by 0.5 eV on average, and was about as often too wide as too narrow.", "r²SCAN+U can choose the wrong magnetic order, or give one to a crystal that really has none."], "caution": "The crystal's structure or ground state is in some doubt; see the notes after the results.", "structure": {"cell": {"a": 5.008, "b": 5.411, "c": 8.637, "alpha": 74.75, "beta": 89.98, "gamma": 62.7}, "sites": [["Cr", "1a", 0, 0, 0], ["Cr", "1a", 0.0432, 0.9187, 0.3503], ["Cr", "1a", 0.5005, 0.0025, 0.5023], ["Cr", "1a", 0.7907, 0.4171, 0.6002], ["V", "1a", 0.2412, 0.5086, 0.75], ["V", "1a", 0.2994, 0.4049, 0.1015], ["V", "1a", 0.5414, 0.9097, 0.8513], ["V", "1a", 0.7507, 0.5101, 0.253], ["O", "1a", 0.0519, 0.2054, 0.148], ["O", "1a", 0.0526, 0.2071, 0.4557], ["O", "1a", 0.0799, 0.21, 0.7998], ["O", "1a", 0.4517, 0.7113, 0.0506], ["O", "1a", 0.4894, 0.7129, 0.3989], ["O", "1a", 0.4981, 0.7123, 0.7024], ["O", "1a", 0.5482, 0.2104, 0.649], ["O", "1a", 0.5524, 0.2069, 0.952], ["O", "1a", 0.5953, 0.2071, 0.3025], ["O", "1a", 0.9513, 0.7108, 0.5489], ["O", "1a", 1.0004, 0.7037, 0.8997], ["O", "1a", 0.9956, 0.7105, 0.2048]], "relaxed_in": "r²SCAN+U (U = 1 eV on Cr and 1 eV on V)", "starting_structure": "a calculated one from the Materials Project"}, "values": {"filled_shells": {"Cr 3d": {"electrons_per_atom": 4.1, "centre_eV": -3.12, "lower_mark_eV": -6.3, "upper_mark_eV": -1.2}, "V 3d": {"electrons_per_atom": 3.1, "centre_eV": -2.45, "lower_mark_eV": -6.2, "upper_mark_eV": -0.2}, "O 2p": {"electrons_per_atom": 5.0, "centre_eV": -4.6, "lower_mark_eV": -6.5, "upper_mark_eV": -2.4}}, "shares_within_0.3_eV_of_the_valence_band_top_percent": {"V 3d": 73, "O 2p": 19, "Cr 3d": 6, "the rest": 2}, "shares_within_0.3_eV_of_the_conduction_band_bottom_percent": {"V 3d": 78, "O 2p": 10, "Cr 3d": 9, "the rest": 3}, "shares_of_the_highest_filled_state_percent": {"V 3d": 71, "O 2p": 22, "Cr 3d": 6, "the rest": 2}, "shares_of_the_lowest_empty_state_percent": {"V 3d": 75, "Cr 3d": 13, "O 2p": 10, "the rest": 3}, "other_spins_edge_below_the_valence_band_top_eV": 0.16, "other_spins_edge_above_the_conduction_band_bottom_eV": 0.29, "top_and_bottom_have_opposite_spins": false}, "ground_state": {"method": "r²SCAN+U", "program": "our DFT code", "energy_above_hull_meV_per_atom": 7, "magnetic_order": "ferrimagnetic", "kind_of_order_is_decided_in_this_method": false}, "notes_on_the_results": {"notes": ["The remaining notes are on the crystal's structure and ground state.", "The magnetic order is undecided, since the lowest states are too close to rank with confidence.", "The gap depends on the order: in r²SCAN+U and on the same k-points, another state, with opposed spins and no net moment, has a gap that is 0.31 eV wider.", "The electrons with a U may settle in several states, and this is the lowest that a search found in this cell."]}, "run_times": {"this_property": ["Our DFT code, r²SCAN+U single point with density of states (20 atoms, 108 k-points, 1,092-point k-mesh for the density of states, spin-polarised): 7.0 min on 16 vCPUs (AMD EPYC)."]}}